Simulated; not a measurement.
{"material": "amorphous Sn₄₉Ga₄₀In₁₁ oxide", "nominal_atomic_percent": {"Ga": 14.57, "In": 4.01, "O": 63.57, "Sn": 17.85}, "how_its_cells_were_made": "The learned potential PET-MAD-S 1.6 cooled 6 melts of about 98 atoms (starting temperature 3200 to 3800 K) at 69 to 84 K/ps, with its pressure corrected to DFT's, to 45% of their starting temperature, and then to 300 K in a few ps. VASP, in r²SCAN+rVV10 without spin, then relaxed each glass's atoms and volume at 0 K. Springs kept the hot anions from pairing. So fast a quench leaves more disorder than a real glass has, and the composition may really crystallise or unmix.", "cell": "Number 4 of 6. One cell's values scatter about the glass's.", "atoms_in_the_cell": {"Ga": 14, "In": 4, "O": 61, "Sn": 17}, "structure": {"method": "A learned potential's quench, last relaxed in r²SCAN+rVV10 by our DFT code.", "cubic_cell_side_angstrom": 10.545, "positions_angstrom": {"Ga": [[3.03, 8.27, 10.36], [1.55, 0.71, 0.64], [9.68, 4.49, 7.98], [6.36, 2.44, 4.47], [6.67, 8.94, 9.11], [8.66, 6.3, 10.26], [0.05, 6.29, 2.71], [6.87, 4.67, 2.06], [5.14, 10.38, 4.12], [0.81, 7.45, 7.8], [3.07, 9.56, 2.66], [8.27, 4.99, 4.91], [7.59, 7.39, 3.83], [2.19, 9.89, 7.81]], "In": [[8.09, 2.9, 10.46], [3.52, 5.73, 2.4], [7.39, 1.55, 7.77], [6.5, 5.28, 8.36]], "O": [[8.26, 0.99, 9.68], [2.86, 3.96, 6.82], [4.89, 9.47, 5.67], [3.45, 1.36, 0.55], [9.27, 2.06, 4.49], [9.39, 0.81, 7.24], [10.04, 7.7, 6.45], [6.04, 0.03, 8.27], [9.64, 4.54, 6.0], [2.2, 7.08, 9.21], [5.93, 2.27, 10.35], [1.97, 0.85, 6.78], [2.11, 8.4, 6.56], [1.29, 2.7, 4.83], [0.39, 3.04, 7.41], [10.41, 10.26, 4.98], [5.96, 4.2, 6.66], [1.23, 0.99, 9.33], [7.38, 4.98, 0.14], [2.29, 9.48, 1.05], [4.86, 9.02, 2.84], [4.64, 4.96, 9.37], [10.13, 5.01, 9.82], [10.31, 2.57, 0.51], [4.55, 2.8, 4.53], [7.32, 6.48, 5.52], [4.01, 2.16, 8.63], [10.49, 8.24, 3.08], [5.06, 4.32, 1.74], [1.04, 5.65, 7.44], [9.69, 7.11, 1.01], [7.35, 7.74, 10.47], [7.99, 3.1, 1.98], [8.04, 3.51, 8.36], [1.59, 6.08, 1.55], [6.51, 0.84, 3.45], [6.28, 7.52, 7.89], [3.5, 0.61, 3.54], [9.1, 0.34, 2.54], [2.69, 3.61, 1.6], [4.51, 6.37, 4.25], [8.9, 6.07, 3.52], [8.43, 9.1, 8.4], [2.49, 8.5, 4.03], [5.61, 9.54, 0.08], [0.65, 9.13, 8.51], [2.22, 3.95, 9.62], [0.08, 4.23, 2.6], [10.4, 10.1, 0.37], [3.48, 9.59, 9.06], [0.95, 6.36, 4.52], [7.09, 1.34, 5.77], [7.59, 8.78, 2.52], [6.49, 6.47, 2.54], [7.85, 8.91, 5.11], [3.9, 6.3, 6.75], [1.23, 1.41, 2.39], [4.15, 7.23, 0.89], [6.89, 4.13, 4.04], [8.56, 6.15, 8.25], [2.78, 4.52, 4.15]], "Sn": [[5.97, 8.05, 1.4], [8.3, 0.19, 4.4], [9.38, 9.03, 1.64], [1.14, 4.64, 5.55], [9.84, 2.31, 2.51], [0.89, 4.31, 0.68], [4.47, 4.65, 5.47], [2.75, 2.5, 3.38], [4.24, 3.34, 0.14], [2.97, 5.45, 8.34], [4.79, 0.6, 9.72], [0.64, 8.39, 4.92], [3.84, 7.85, 5.45], [2.14, 2.4, 8.15], [8.06, 7.77, 6.89], [0.15, 1.48, 5.92], [9.83, 10.51, 9.03]]}}, "density": {"method": "The volume that VASP's r²SCAN+rVV10 gave after the learned potential's quench.", "known_error": "It was 4% from the measured density (root mean square) in 45 oxide glasses and dense films.", "g_per_cm3": 6.27}, "thermal_conductivity": {"method": "Calculated by the harmonic theory of Allen and Feldman, in r²SCAN+rVV10 without spin, by our plane-wave PAW DFT code. That relaxed the cell's atoms again at its volume, to 0.003 eV/Å, and found its force constants by perturbation theory, at 500 eV and Γ. They were interpolated to 4×4×4 wavevectors, with the long-ranged forces of the Born charges. A mode's diffusivity sums its couplings to the others by the heat flux, and we gave that sum's delta function a Gaussian's standard deviation of 1.2 meV, which is four spacings of the lower half of the modes. The modes have Bose–Einstein statistics, and the structure is frozen at every temperature. Anharmonicity, the long free paths of sound waves, any electrons' heat and a film's interfaces are left out.", "known_error": "It usually reads low, and it failed its check on films. For about 55 bulk oxide glasses at room temperature, it gave a median 0.8 of the measured value, and 0.65 to 1.1 for eight in ten. About a quarter of those were measured as diffusivities, which we multiplied by our own heat capacities. For 19 oxide and nitride films the median was 0.8 too, but that range was 0.5 to 1.6, and it predicted the changes between one laboratory's films no better than assuming none. In–Zn and In–Ga–Zn oxides read 0.45 to 0.75, and no oxide of Hf or Zr could be checked. Other temperatures are nearly unchecked, and the cold values can be much lower still, as Si₃N₄'s was at 100 K.", "at_300_k_w_per_m_k": 0.872, "along_x_y_and_z_at_300_k_w_per_m_k": [0.807, 0.93, 0.879], "by_temperature_w_per_m_k": {"100 K": 0.455, "150 K": 0.619, "200 K": 0.734, "250 K": 0.815, "300 K": 0.872, "400 K": 0.942, "500 K": 0.981, "600 K": 1.0}}, "dielectric_response": {"method": "Perturbation theory in r²SCAN+rVV10 by our DFT code, on a shifted 2×2×2 mesh, with the ions' part from the harmonic modes at Γ. One soft mode can dominate that part in a cell.", "known_error": "These weren't themselves checked against measurements. In 356 oxide cells both constants were a median 2% above those of a method in VASP, whose static constant erred by about 25% against measured oxides. That one was 1.6 to 1.8 times too high for five of nine films with much La or Zr, and only 0.4 to 0.6 of the four highest measured constants, those of Nb₂O₅, SrTa₂O₆, LaLuO₃ and a bismuth borate.", "electronic_dielectric_constant": 4.12, "static_dielectric_constant": 14.5, "mean_born_charges_e": {"Ga": 3.06, "In": 3.39, "O": -2.06, "Sn": 4.08}}, "run_times": ["r²SCAN+rVV10 relaxation, perturbation theory with a field and Allen–Feldman sums in our DFT code (96 atoms): 564 s on 16 vCPUs (AMD EPYC)."]}